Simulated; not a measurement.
{"formula": "CaMg4Ge2", "space_group": "P4_2/mnm", "property": "Bader charges", "method": {"name": "r²SCAN, with Bader's analysis of the density", "program": "our DFT code", "known_error": "In our tests on over 100 crystals, our DFT code's and VASP's mean charges of an element differed by 0.01 e in the median, and by about 0.3 e at most, in perchlorates, where our DFT code's match a calculation with all the electrons."}, "notes": ["A Bader charge is not an oxidation state: in a salt it's usually smaller, and in an alloy it also counts how the atoms share the space.", "Our own script averages the atoms' charges, and gives any maximum of the density on a bond between two like atoms of a non-metal or metalloid to those atoms.", "Electrons between the atoms, as in an electride, count as an atom's unless the density has a maximum there."], "caution": "Some of these results are doubtful; see the notes after them.", "structure": {"cell": {"a": 8.489, "c": 4.282}, "sites": [["Ca", "2a", 0, 0, 0], ["Mg", "8i", 0.1632, 0.5908, 0], ["Ge", "4f", 0.2932, 0.2932, 0]], "relaxed_in": "r²SCAN", "starting_structure": "a calculated one from the Alexandria database"}, "values": {"mean_charges_e": {"Ca": 1.4, "Mg": null, "Ge": -3.02}, "mean_basin_volumes_Å3": {"Ca": 16.0, "Mg": 8.6, "Ge": 48.0}, "electrons_outside_the_atoms_per_formula_unit": null}, "ground_state": {"method": "r²SCAN", "program": "our DFT code", "energy_above_hull_meV_per_atom": 70, "magnetic_order": "none"}, "notes_on_the_results": {"notes": ["The density has maxima away from the nuclei, whose 0.82 electrons per formula unit belong to no atom.", "Some are so faint that a small change of the density could remove them. Mg has +1.37 e with them and about +1.16 without, so its charge is not settled.", "The basins leave out 5% of the cell, where the density is under 0.001 electrons per bohr³ or belongs to no atom."]}, "run_times": {"this_property": ["Our DFT code, r²SCAN single point with Bader charges (14 atoms, 256 k-points): 43 s on 4 vCPUs (AMD EPYC)."]}}